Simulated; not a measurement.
{"formula": "Ti5N2", "space_group": "C2/c", "property": "surface energy and work function", "of": {"face": "(1 0 0)", "termination": "half a plane of Ti, with Ti at 1.31 Å and N at 1.91 Å beneath it as cut"}, "method": {"name": "r²SCAN on a slab", "program": "dft", "known_error": "In our r²SCAN tests, work functions were 0.2 eV too low on average and up to 0.7 (37 faces of 16 crystals), and five elements' mean surface energies within 21% of measurement; compounds' are untested."}, "notes": ["The surface stress is rough: in our test on one face of a metal, it went from 0.8 to 1.9 N/m with the mesh and the thickness.", "The cut leaves half of one plane on each side, and a face that ends in a whole plane can have very different values.", "The cut breaks 49.0 Ti–Ti (2.82 to 3.28 Å) and 7.0 Ti–N (2.10 Å) bonds per nm², for the two new faces together.", "The slab is bare and stoichiometric. A learned potential (PET-OMat) chose its cut and starting positions, from which r²SCAN relaxed it. A reconstruction may have been missed, and no other thickness was tried."], "structure": {"cell": {"a": 13.258, "b": 4.987, "c": 5.729, "beta": 104.01}, "sites": [["Ti", "4e", 0, 0.0706, 0.25], ["Ti", "8f", 0.1016, 0.4411, 0.9805], ["Ti", "8f", 0.2062, 0.0654, 0.6342], ["N", "8f", 0.1488, 0.2423, 0.3029]], "relaxed_in": "r²SCAN", "starting_structure": "a calculated one from the Alexandria database", "slab": {"atoms": 56, "thickness_A": 12.9, "surface_cell": {"a": 5.73, "b": 9.97, "gamma": 90.0}}}, "values": {"surface_energy_J_per_m2": 2.35, "work_function_eV": 3.89, "tensile_surface_stress_averaged_over_directions_N_per_m": 1.4, "outer_atoms_move_out_from_slab_middle_A": {"Ti": -0.27}}, "ground_state": {"method": "r²SCAN", "program": "dft", "energy_above_hull_meV_per_atom": 30, "magnetic_order": "none"}, "notes_on_the_results": {"notes": ["Another cut of this face gives 2.39 J/m², as the mean of its two sides."]}, "run_times": {"this_property": ["The learned potential PET-OMat, first guess at the structure, which DFT may not use (14 atoms): 11 s on 4 vCPUs (AMD EPYC).", "The learned potential PET-OMat, screening and relaxations of candidate slabs, 4 runs (at most 112 atoms): from 46 s (1 face) to 3.4 min (18 faces) on 16 vCPUs, summing to 6.0 min.", "r²SCAN relaxation in a fixed cell (28 atoms, 56 k-points, cell with vacuum, 5 steps): 3.9 min on 4 vCPUs (Intel Xeon 6975P-C).", "r²SCAN relaxation in a fixed cell, 4 runs (cell with vacuum): from 36 s (28 atoms, 48 k-points, 6 steps) to 5.2 min (98 atoms, 16 k-points, 10 steps) on 16 vCPUs, summing to 10 min.", "r²SCAN single point, 2 runs (cell with vacuum): 1.9 min (28 atoms, 110 k-points) and 4.0 min (56 atoms, 60 k-points) on 4 vCPUs (AMD EPYC).", "r²SCAN single point, 5 runs: from 25 s (14 atoms, 1,056 k-points) to 4.1 min (98 atoms, 33 k-points, cell with vacuum) on 16 vCPUs, summing to 7.8 min.", "r²SCAN single point, 2 runs: 17 s (14 atoms, 1,210 k-points) and 73 s (28 atoms, 660 k-points) on 16 vCPUs (AMD EPYC).", "Together these used 7.4 vCPU-hours.", "These runs were for 5 cuts of its faces together."]}}